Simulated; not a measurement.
{"title": "H₂O₂ breaking the Si–Si chain bond of (*Si)(*SiH)Si(OH)₂, on Si(110), with one H on each top Si atom (after 1 H₂O)", "sort": "cleavage of a chain bond", "process": "chemical etching, by neutral molecules or atoms in a vacuum, with no ions, light or solvent", "equation": "(*Si)(*SiH)Si(OH)₂ + H₂O₂(g) → (*Si)Si(OH)₃ + *SiH(OH)", "notation": "A star marks an atom that is bound to the rest of the solid, a dot a dangling bond, and (g) one molecule or atom in the gas.", "surface": "Si(110), with one H on each top Si atom. On the reacting Si atom, OH took the place of H. The surface had already been through (*Si)(*SiH)₂Si(OH) + H₂O(g) → (*Si)(*SiH)Si(OH)₂ + *SiH₂. Each earlier step gave the lowest such product that a search found, whatever its barrier.", "molecules": ["H₂O₂, hydrogen peroxide"], "series": [{"series": "A molecule breaks one of a surface atom's bonds (the proton's relay: none; the surface: Si(110), with one H on each top Si atom; the site: 1; the bond: to *SiH (a chain bond); the atom's end groups: (OH)₂; the atom's bonds to the solid: 2; the earlier steps: 1 × H₂O)", "what_changes": "the etchant", "here": "H₂O₂"}, {"series": "A molecule breaks one of a surface atom's bonds (the etchant: H₂O₂; the proton's relay: none; the surface: Si(110), with one H on each top Si atom; the site: 1; the atom's end groups: (OH)₂; the atom's bonds to the solid: 2; the earlier steps: 1 × H₂O; the kind of bond: one to the solid)", "what_changes": "the bond", "here": "to *SiH (a chain bond)"}, {"series": "A molecule breaks one of a surface atom's bonds (the etchant: H₂O₂; the proton's relay: none; the atom's end groups: (OH)₂; the atom's bonds to the solid: 2; the earlier steps: 1 × H₂O; the kind of bond: one to the solid)", "what_changes": "the surface and its site, and where an atom has unlike bonds the one that breaks", "here": "Si(110), with one H on each top Si atom; site 1; (*Si)(*SiH)Si(OH)₂; bond to *SiH (a chain bond)"}, {"series": "A molecule breaks one of a surface atom's bonds (the etchant: H₂O₂; the proton's relay: none; the surface: Si(110), with one H on each top Si atom; the site: 1; the atom's end groups at first: (OH); the kind of bond: one to the solid; the earlier steps' gas: H₂O)", "what_changes": "the number of earlier steps on that atom, and where an atom has unlike bonds the one that breaks", "here": "1, (*Si)(*SiH)Si(OH)₂, bond to *SiH (a chain bond)"}], "method": {"slab": "The slab was cut from the bulk crystal, with 5 atomic layers and an H-capped back. The lowest layer and its H are held. For this record DFT relaxed all but the 24 held atoms of the slab's 88 (Si₆₀H₂₆O₂), in a periodic cell of 11.53 by 10.87 Å at 90° (1.25 nm²) that is 25 Å high. The cell's sides and the held atoms' places were set beforehand, with our DFT code, another plane-wave PAW code.", "dft": "Plane-wave PAW DFT in VASP 6.6.1, with a cutoff of 500 eV, a 2×2 mesh of k-points shifted from Γ by 0.5 and 0.5 of a step, Gaussian smearing of 0.01 eV and a dipole correction. Each gas is one molecule in a box, at the same cutoff. The PAW datasets are VASP's H_GW, O_GW_new and Si, whose projectors are applied in real space on slabs. Structures were converged on r²SCAN+rVV10's own forces, to 0.03 eV/Å unless a doubt says otherwise, by our optimiser, in which a learned potential only chooses the next point. Each energy is then a single point from a fresh start, with its total moment held at a whole number. Where a closed shell on a slab had orbitals that polarise easily, or a narrow gap, a start with opposed moments was tried too, and a triplet if that won, if the gap was narrow or, in r²SCAN+rVV10, if one atom had filled and empty levels close together. A molecule with a small gap was tried at other total moments. Other methods began from r²SCAN+rVV10's moments, and on a slab kept an open shell's total. The lowest state is given, and that search can miss a lower one. The values in HSE06-D3(BJ), rev-vdW-DF2 and RPBE are such single points on r²SCAN+rVV10's structures, and not those methods' own minima or saddles. RPBE has no dispersion term, so can put a state that dispersion binds, as it does a large adsorbed molecule, far too high. Short launches in RPBE start each run, seed its spins, and print the charges of r²SCAN+rVV10's orbitals, which they then hold still. Their energies and forces, of which VASP can warn, aren't used. HSE06's exact exchange is on VASP's coarser grid (PRECFOCK = Fast), which by an estimate puts about 1% of such cases off by 0.02 to 0.05 eV, or over 10% of a small value.", "search": "Paths were searched with the potential PET-MAD (PET-MAD-S 1.6, learned from r²SCAN without spin), with D3(BJ) added. From 1 choice of reacting atoms it relaxed 80 poses with the bonds half made, tried to climb from 16 of them to saddles, and drove the bonds from 26 other starts, and found 0 paths. A path, or another reaction altogether, may exist. Beside those counts, a second search from 40 new starts, with another learned potential, offered DFT no further path. Paths that begin after some other reaction were refused. That was so for 1 of the first search's tries, so another reaction may come first. Products with no other broken bond were also sought from every side of the bond. In a further try DFT led the etchant to the bond along 1 open line, which PET-MAD had helped to choose. On a line, one of the etchant's atoms was held near points 0.2 Å apart while the rest relaxed roughly, and was then let go. Saddles were sought freely from the humps of any line that ended as asked. Of 1 start, none gave the step's new bonds with no other change, and 1 took the etchant to another atom or bond.", "zero_point_terms": "They are harmonic, from the vibrations of 15 atoms at and around the reacting bonds, with all the others held. DFT's are from central differences of 0.03 Å, which soften the turning of an X–H, so that a free H₂'s or HF's reads up to about 200i cm⁻¹. "}, "known_errors": ["Where 17 saddles from the same search were set against experiments, mostly for small molecules on silicon and metals, r²SCAN+rVV10's energy from the gas was off by 0.38 eV on average (70% of their mean size), and too low in 16. Against seven measured activation energies of eliminations from silanes, halodisilanes and germanes in the gas, r²SCAN+rVV10 with zero-point terms was off by 0.18 eV on average (8%), and missed our mark on the changes between like reactions (0.28 eV off, or about 100% of their mean size). On those molecules ωB97M-V (7%) and CCSD(T) (5%) met our marks. The highest step of one atom's removal didn't predict the measured activation energies of eight whole etches of Si and SiO₂, and missed our mark. Three of those, all by halogens or their atoms, had a stage for which no path to a stable product was found, and the other five were off by 0.8 eV on average (about 80%). These checks, and any counts of repeated searches, are from calculations in our DFT code, another code. The quickest 26 of 28 steps that were searched afresh in both codes had the same sort of outcome, though in one a search found only a part of the path. Their r²SCAN+rVV10 barriers and other energies differed by a mean 0.018 eV (under 2%), and by at most 0.05 eV but for two reaction energies (0.13 and 0.28 eV), whose searches probably found different products. The other 2 weren't compared.", "In a random 44 steps with a whole barrier, a harder search from another seed moved that by a mean 0.04 eV (3%), and lowered no highest saddle by over 0.05 eV, but in two it found only a barrier 0.3 or 0.5 eV (5 or 48%) higher. Of eight with a partial or stray path, it lowered one by 1.05 eV (75% of those barriers' mean). Of 11 with no barrier, it gave a saddle in one. ", "Energies are electronic ones, extrapolated to no smearing, with no zero-point, thermal or entropy terms and no spin–orbit coupling. They hold for this slab and coverage, and the slab's size wasn't varied for this case.", "A surface that earlier steps prepared may not be in its lowest form. ", "An earlier step can leave the site far uphill, by up to 4 eV on diamond and SiC and about 1 eV on H-ended (110) faces of Si and Ge. The next step can relieve that strain, which may then be half or more of its reaction energy."], "doubts": ["In this step both of the molecule's halves form new bonds. A step in which one atom is taken and the rest escapes as a radical wasn't searched, and may be easier."], "reacting_bonds": {"mechanism_searched": "The reacting Si atom gains OH, and the Si atom from which it parts gains OH.", "where_the_product's_search_began": "directly", "bonds_to_form": ["Si49–O89", "Si58–O90"], "bonds_to_break": ["O89–O90", "Si49–Si58"]}, "outcome": "No path for this step was found, so the barrier is unknown. The search ended thus: “The search with the potential found no path.” The product is the lowest that a separate search with the potential found, relaxed by DFT. That was the first search's, and a lower one was then found. But a freer search for the etchant's first reaction there, which has a record of its own, did find a path on which this bond parts.", "values": [{"quantity": "barrier", "definition": "No path was found.", "eV": null}, {"quantity": "reaction energy", "definition": "The energy of the surface after the step less that of the reactants apart. It's negative where the step releases energy.", "eV": {"r²SCAN+rVV10": -4.67, "HSE06-D3(BJ)": -4.49, "rev-vdW-DF2": -4.29, "RPBE": -3.4}, "agreement": "The slab's 3 methods with dispersion agree on the sign, and span 0.38 eV, or 8% of r²SCAN+rVV10's value. RPBE, without dispersion, has the same sign as r²SCAN+rVV10.", "zero_point_term_to_add_eV": {"r²SCAN+rVV10": 0.07}}, {"quantity": "reaction energy to the lowest product found", "definition": "The same equation's energy, to the lowest product of a separate search over sites and conformers, which a learned potential proposed and DFT relaxed. No path to that product was calculated. This case's series take this value. Its route or site: directly. In it Si49 is bonded to O89, O86, O84 and Si46; Si58 is bonded to H81, O90, Si40 and Si51; O89 is bonded to H91 and Si49; O90 is bonded to H92 and Si58.", "eV": {"r²SCAN+rVV10": -4.85, "HSE06-D3(BJ)": -4.66, "rev-vdW-DF2": -4.48, "RPBE": -3.58}, "agreement": "The slab's 3 methods with dispersion agree on the sign, and span 0.37 eV, or 8% of r²SCAN+rVV10's value. RPBE, without dispersion, has the same sign as r²SCAN+rVV10."}], "states": {"about": "All of these are r²SCAN+rVV10's, unless a key names another method. An atom's number is its place in the cell, and a bonded neighbour is any atom within about 1.3 times the sum of the covalent radii, which at a saddle can be a mere contact. Energies count from the surface before the step, with any arriving gas far away. Stiff vibrations are the harmonic ones above 1300 cm⁻¹, of the atoms around the reacting bonds alone. A slab's gap and edges are those of the whole thin slab at its k-points, surface states and underside included, so they aren't the material's own. Those points omit Γ, so they can overstate even the slab's gap, and serve only to compare states. Where a molecule has no bound empty level, its LUMO is a state of its box. The dipole is the whole cell's, and is positive where its positive end is on top. Bader's charges are left out where their basins were doubtful, and on a slab with covalent bonds between like atoms, where their signs can mislead. Hirshfeld's are on another scale, and are usually several times smaller. ", "in_order": [{"state": "the surface before the step", "is": "a minimum", "lengths_Å": {"Si49–Si58": 2.37}, "stiff_vibrations_per_cm": [2089, 2142, 3755, 3784], "bonded_neighbours_Å": {"Si49": "O84 1.66, O86 1.67, Si58 2.37, Si46 2.41", "Si58": "H81 1.50, Si51 2.35, Si40 2.36, Si49 2.37"}, "hirshfeld_charges_e": {"Si49": 0.29, "Si58": 0.06}, "gap_eV": {"r²SCAN+rVV10": 2.04, "HSE06-D3(BJ)": 2.48}, "band_edges_from_the_vacuum_eV": {"r²SCAN+rVV10": {"highest_filled": -5.18, "lowest_empty": -3.14}, "HSE06-D3(BJ)": {"highest_filled": -5.43, "lowest_empty": -2.95}}, "dipole_e_Å": 0.07}, {"state": "the arriving gas", "is": "a molecule of H₂O₂", "lengths_Å": {"O89–O90": 1.45}, "stiff_vibrations_per_cm": [1326, 1430, 3721, 3733], "bonded_neighbours_Å": {"O89": "H91 0.97, O90 1.45", "O90": "H92 0.97, O89 1.45"}, "hirshfeld_charges_e": {"O89": -0.16, "O90": -0.16}, "homo_lumo_gap_eV": {"r²SCAN+rVV10": 5.91, "HSE06-D3(BJ)": 7.35}}, {"state": "the surface after the step", "is": "a minimum", "energy_eV": -4.67, "lengths_Å": {"Si49–O89": 1.62, "Si58–O90": 1.68, "O89–O90": 2.52, "Si49–Si58": 4.13}, "stiff_vibrations_per_cm": [2180, 2236, 3367, 3698, 3700, 3785], "bonded_neighbours_Å": {"Si49": "O89 1.62, O86 1.65, O84 1.65, Si46 2.45", "Si58": "H81 1.48, O90 1.68, Si40 2.34, Si51 2.34", "O89": "H91 0.98, Si49 1.62", "O90": "H92 0.97, Si58 1.68"}, "hirshfeld_charges_e": {"Si49": 0.42, "Si58": 0.22, "O89": -0.29, "O90": -0.24}, "gap_eV": {"r²SCAN+rVV10": 2.06, "HSE06-D3(BJ)": 2.5}, "band_edges_from_the_vacuum_eV": {"r²SCAN+rVV10": {"highest_filled": -5.17, "lowest_empty": -3.1}, "HSE06-D3(BJ)": {"highest_filled": -5.43, "lowest_empty": -2.93}}, "dipole_e_Å": 0.08}]}, "structures": {"about": "Positions in Å of the reacting groups and the atoms that hold them, with the vacuum along +z. The minima and saddles are r²SCAN+rVV10's. The slab is periodic in its plane, so two bonded atoms may be printed a cell apart.", "the surface before the step": "Si40 7.64 6.76 12.98; Si46 5.82 2.68 13.10; Si49 6.16 3.69 15.26; Si51 9.67 4.15 14.83; Si58 7.71 5.44 14.93; H81 7.81 6.35 16.12; O84 7.01 2.66 16.26; O86 4.82 3.76 16.25", "the surface after the step": "Si40 7.70 6.85 12.92; Si46 5.75 2.60 13.24; Si49 5.70 2.81 15.68; Si51 9.63 4.12 14.89; Si58 8.24 6.00 15.03; H81 9.23 6.98 15.54; O84 5.78 1.30 16.33; O86 4.29 3.37 16.31; O89 6.98 3.54 16.35; O90 7.02 6.06 16.17; H91 6.86 4.50 16.54; H92 6.50 6.87 16.22"}, "run_times": ["relaxations with the learned potential PET-MAD and D3(BJ), 2 runs (85 to 88 atoms): 46 to 377 s each on 8 vCPUs (AMD EPYC).", "search for the lowest product with the learned potential PET-MAD and D3(BJ), 2 runs (88 to 92 atoms): 433 to 696 s each on 16 vCPUs (AMD EPYC).", "search for the step's paths with the learned potential PET-MAD and D3(BJ), 2 runs (92 atoms): 3,273 to 4,654 s each on 16 vCPUs (AMD EPYC).", "starts for a second search with the learned potential PET-MAD and D3(BJ), 2 runs (92 atoms): 216 to 348 s each on 8 vCPUs (AMD EPYC, Intel Xeon).", "searches for saddles and their ends with a learned potential, and not DFT, 2 runs (92 atoms): 247 to 345 s each on one shared H100.", "single points of a molecule or a capped cluster in HSE06-D3(BJ), ωB97M-V, r²SCAN+rVV10, in a triple-zeta basis, in PySCF, 5 runs (4 to 28 atoms): 19 to 319 s each on 8 vCPUs (AMD EPYC, Intel Xeon).", "CCSD(T) of a molecule or a capped cluster in a triple-zeta basis, with MP2 in a quadruple-zeta one, in PySCF, 4 runs (24 to 28 atoms): 848 to 3,609 s each on 16 vCPUs (AMD EPYC, Intel Xeon).", "CCSD(T) of a molecule or a capped cluster in a triple-zeta basis, with MP2 in a quadruple-zeta one, in PySCF (4 atoms): 10 s on 8 vCPUs (AMD EPYC).", "search for open lines to the bond with the learned potential PET-MAD and D3(BJ) (92 atoms): 909 s on 16 vCPUs (AMD EPYC).", "search for an intact product with the learned potential PET-MAD and D3(BJ) (92 atoms): 667 s on 16 vCPUs (AMD EPYC)."]}